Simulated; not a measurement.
{"step": "NH3* → NH2* + H*", "covered_by": "(CH3)3CN*, 3 in the cell, or 1.7 a nm²", "face": "Mo(110)", "about": "Part of a network of reactions for the thermal atomic layer deposition of Mo on itself. The slab was cut from the crystal at rev-vdW-DF2's lattice (a = 3.149 Å), and is 6.7 Å thick, with its lowest 50% of atoms held. In rev-vdW-DF2's tests of this slab with Cl, CO and an adatom, a finer k-mesh than the energies' moved an energy of adsorption by up to 0.03 eV (1.5%), a wider cell (where the site was the same) by 0.02 eV (0.8%), and more held layers by 0.02 eV (0.9%), where the percentages are of those energies' mean size. ", "method": "Plane-wave PAW DFT in our DFT code. rev-vdW-DF2 made the structures and vibrations, from starts that learned potentials proposed, and r²SCAN+rVV10, optB88-vdW and RPBE are single points on those structures. optB88-vdW is close kin to rev-vdW-DF2, so their agreement shows little. RPBE has no dispersion, so it binds large fragments too weakly, to the slab and to each other. A star marks what is adsorbed. Energies are electronic, with no zero-point energy unless they say so. PET-MAD ran with D3 dispersion. The slab is Mo100, with its lowest 50 atoms held, in a cell of 1.75 nm² by 25 Å, with a dipole correction. Its k-mesh is 2×2 shifted for structures and 3×3 for energies, which are extrapolated from a Gaussian smearing of 0.2 eV. Each energy had a search for lower electronic states. rev-vdW-DF2's also tested for a magnet, and the other methods have spin only where it found one. In a bond or a structure the slab's atoms are marked (s) and the layer's (l), and z is from the slab's highest atom under the layer alone. Atoms count as bonded within 1.22 times the sum of their covalent radii plus 0.1 Å, and hollows of different stacking aren't told apart. Wavenumbers are with the slab held still, so by the reduced mass the stretch of a bond to one of its atoms is too low, by up to about half where that atom is much the lighter. The layer is held still too, so the stretch of a heavy atom's bond to one of its light atoms can be several times too low. The layer's copies are spectators, and whatever the equation names is added to them. Every structure has that same count, which stay whole on the slab but are arranged anew, and its energy is taken against the layer alone, as its own search arranged it, which needn't be the lowest way. What is added can squeeze the spectators into the rest of a small cell, which can cost more than on a wide face at this coverage. Only a metal atom that is added, bare or in a complex, may bond to spectators, and not if one of its ligands is their like. Any other bond to one counts as another species, and so as another step. Whether such a layer would form, or last at a process's temperature, isn't tested here. Each reactant and product is at its lowest found, in a cell of its own with the whole layer.", "the_layer_alone_in_rev-vdW-DF2": {"copies_by_their_bonds": {"N to 3 Mo": 3}}, "search": "The learned potential PET-MAD began 18 scans and 40 guesses with the bonds half made, tried tops in 112 further arrangements of the spectators, and refined the lowest. DFT tried 3 of its lowest paths, and a lower one may exist. Moves between sites, of the spectators too, are taken to be faster than the step.", "known_errors": ["Against 15 barriers of small molecules on Ru, Rh, Ir and NiAl, derived from measurements (three are those of functionals that match molecular beams, one of them RPBE), the mean absolute error was 0.41 eV (46% of the mean size) in rev-vdW-DF2, 0.50 (55%) in r²SCAN+rVV10, 0.35 (39%) in optB88-vdW and 0.16 (18%) in RPBE. On average rev-vdW-DF2 put the 7 from the gas 0.56 eV (77%) too low, the 5 splittings on the surface 0.29 eV (31%) too low and the 3 recombinations 0.28 eV (22%) too high. In rev-vdW-DF2, 29 differences between them of over 0.2 eV (0.87 on average) were 58% off, and 86% had the right sign. So rev-vdW-DF2 missed our pass mark (0.2 eV and 25%, with differences under 50% off and 85% right in sign). RPBE met it. Trends between faces are barely tested. No measured case had a halogen, a precursor or a large ligand, or was on Mo or a silicide.", "That check is of clean faces. Among spectators only two values were checked, water's binding among O on Ru and CO's barrier to burning among O on Rh (with 0.44 of a layer, against the measured 0.5), and the mean absolute error was 0.18 eV (20% of the mean size) in rev-vdW-DF2, 0.33 (37%) in r²SCAN+rVV10, 0.18 (21%) in optB88-vdW and 0.27 (30%) in RPBE. These are too few for a pass.", "A lower arrangement may exist. A fragment that is no step's reactant has seldom had such a start.", "Of 161 random states and tops on covered faces, a search twice as long from another seed found one lower by over 0.1 eV for 29 (18%), by 1.12 eV at most, and only a higher one for 25. It found one for 1 of the 2 that had none.", "In 14 random cases with no spin in the narrower cells, VASP's r²SCAN+rVV10 gave the saddles' heights over their two ends within 0.008 eV of this program's on average (1.0% of their mean size), and 0.04 eV at worst."], "outcome": "The top is a saddle that was converged on DFT's forces, with a negative curvature along its mode. DFT relaxations from its two sides gave the structures before and after it. Those could stop at 0.05 eV/Å, so either may be a shelf and no true minimum.", "top_above_the_reactants_eV": {"covered": {"rev-vdW-DF2": 0.68, "r²SCAN+rVV10": 0.68, "optB88-vdW": 0.73, "RPBE": 0.9, "range": "0.22 eV, 29% of their mean size (0.05 eV without RPBE)"}, "clean": {"rev-vdW-DF2": 0.76, "r²SCAN+rVV10": 0.78, "optB88-vdW": 0.82, "RPBE": 0.92}}, "top_above_the_free_molecule_eV": {"covered": {"rev-vdW-DF2": -0.34, "r²SCAN+rVV10": -0.42, "optB88-vdW": -0.3, "RPBE": 0.27, "range": "0.69 eV, 208% of their mean size (0.12 eV without RPBE)", "signs": "differ, but only by RPBE's"}, "clean": {"rev-vdW-DF2": -0.35, "r²SCAN+rVV10": -0.44, "optB88-vdW": -0.3, "RPBE": 0.26}}, "top_above_the_products_eV": {"covered": {"rev-vdW-DF2": 1.67, "r²SCAN+rVV10": 1.78, "optB88-vdW": 1.71, "RPBE": 1.64, "range": "0.14 eV, 8% of their mean size (0.11 eV without RPBE)"}, "clean": {"rev-vdW-DF2": 1.59, "r²SCAN+rVV10": 1.68, "optB88-vdW": 1.64, "RPBE": 1.57}}, "reaction_energy_eV": {"covered": {"rev-vdW-DF2": -0.99, "r²SCAN+rVV10": -1.09, "optB88-vdW": -0.98, "RPBE": -0.74, "range": "0.35 eV, 37% of their mean size (0.11 eV without RPBE)", "signs": "agree"}, "clean": {"rev-vdW-DF2": -0.83, "r²SCAN+rVV10": -0.9, "optB88-vdW": -0.82, "RPBE": -0.65}}, "rise_of_the_top_from_the_clean_face_eV": {"rev-vdW-DF2": 0.01, "r²SCAN+rVV10": 0.02, "optB88-vdW": 0.0, "RPBE": 0.01, "range": "0.02 eV, of values near zero (0.02 eV without RPBE)", "signs": "too near zero to tell"}, "rates": {"about": "By transition-state theory, at kT/h over the highest in free energy of the top and the two sides, with no tunnelling, diffusion or count of equivalent paths. Where two fragments meet, a constant is per site, and is to be multiplied by both coverages. The adsorbate's atoms vibrate harmonically on a rigid slab, with imaginary modes and those under 50 cm⁻¹ raised to that, which understates the entropy of what is loosely bound. They leave out the layer's own vibrations and the entropy of its arrangements.", "°C": [200, 300, 400], "forward": {"rev-vdW-DF2_zero_point_change_to_the_top_eV": -0.18, "rev-vdW-DF2_prefactor_over_the_top_at_300_°C_per_s": "9.5e+11", "log10_rate_constant_per_s": {"rev-vdW-DF2": [6.6, 7.6, 8.3], "r²SCAN+rVV10": [6.6, 7.6, 8.2], "optB88-vdW": [6.1, 7.1, 7.9], "RPBE": [4.3, 5.7, 6.6], "range": [2.3, 1.9, 1.7], "range_without_RPBE": [0.5, 0.5, 0.4]}}, "backward": {"rev-vdW-DF2_zero_point_change_to_the_top_eV": -0.04, "rev-vdW-DF2_prefactor_over_the_top_at_300_°C_per_s": "1.5e+13", "log10_rate_constant_per_s": {"rev-vdW-DF2": [-4.3, -1.2, 1.0], "r²SCAN+rVV10": [-5.4, -2.1, 0.2], "optB88-vdW": [-4.7, -1.5, 0.7], "RPBE": [-4.0, -0.9, 1.2], "range": [1.4, 1.2, 1.0], "range_without_RPBE": [1.1, 0.9, 0.8]}}, "from_the_gas": {"about": "Of an ideal gas that is trapped at every collision, and then either leaves or takes this step, on 15 sites a nm². It assumes a free way to where the path begins, which may be a ready hole in the layer, so the real chance may be orders of magnitude lower.", "collisions_per_site_and_s_at_10_Pa": [20000.0, 18000.0, 16000.0], "log10_chance_per_collision_if_the_way_in_is_free": {"rev-vdW-DF2": [0.0, -0.1, -0.2], "r²SCAN+rVV10": [0.0, 0.0, -0.1], "optB88-vdW": [0.0, -0.2, -0.4], "RPBE": [-5.1, -4.7, -4.4], "range": [5.1, 4.7, 4.3], "range_without_RPBE": [0.0, 0.2, 0.3]}}}, "in_rev-vdW-DF2": {"apart": {"NH3*": "N to 1 Mo", "H*": "H to 3 Mo", "NH2*": "N to 2 Mo"}, "along_the_path": {"before": {"eV_against_the_top_on_the_structures_mesh": -0.65, "parting_N1–H2_Å": 1.03, "bonded": "N to 1 Mo"}, "top": {"eV_against_the_top_on_the_structures_mesh": 0.0, "parting_N1–H2_Å": 1.33, "bonded": "N to 2 Mo; H to 1 Mo"}, "after": {"eV_against_the_top_on_the_structures_mesh": -1.55, "parting_N1–H2_Å": 2.42, "bonded": "N to 2 Mo; H to 3 Mo"}}, "at_the_top": {"bonds_to_the_slab_Å": {"N1–Mo(s)": [2.25, 2.4], "H2–Mo(s)": [1.93]}, "own_bonds_Å": {"N1–H2": 1.33, "N1–H3": 1.03, "N1–H4": 1.03}, "bader_charge_e": -0.33, "bader_charges_e": {"N1": -1.12, "H2": 0.05, "H3": 0.37, "H4": 0.37}, "work_function_eV": {"the_layer_alone": 3.92, "with_it": 3.72}, "wavenumbers_cm-1": "1292i 152 218 377 430 542 795 992 1410 1551 3277 3363", "to_the_nearest_spectators_Å": ["N1–H(l) 3.56", "H4–H(l) 3.88", "H2–H(l) 3.90"], "structure_Å": "N1 0.00 0.00 1.86; H2 -1.08 0.71 1.54; H3 0.69 0.45 2.48; H4 -0.57 -0.63 2.44; Mo(s) -0.24 1.45 -0.03; Mo(s) 0.76 -1.07 0.04; H(l) 1.60 -2.97 3.01; H(l) -3.36 -3.28 2.90; H(l) -4.75 0.55 2.84"}}, "notes": ["Some of the clean face's values are from a cell of another width."], "doubts": ["The barrier to getting through the layer from the gas has no estimate here, and may be what limits this step."], "run_times": ["a search for a fragment's layers with the learned potential PET-MAD (226 atoms): 4,236 s on 16 vCPUs (AMD EPYC).", "anneals by molecular dynamics, and relaxations with a learned potential, and not DFT (142 atoms): 165 s on one shared H100.", "relaxations with a learned potential, and not DFT (142 atoms): 2 s on one shared H100.", "rev-vdW-DF2 relaxation of a slab in our DFT code, 4 runs (142 atoms): 279 to 338 s each on 16 vCPUs (AMD EPYC).", "rev-vdW-DF2 single point on a slab in our DFT code, with a search for lower electronic states, 3 runs (142 to 146 atoms): 83 to 913 s each on 16 vCPUs (AMD EPYC).", "a search for a fragment's poses with the learned potential PET-MAD (104 atoms): 131 s on 16 vCPUs (Intel Xeon).", "a search for a step's saddles with the learned potential PET-MAD, 2 runs (104 to 146 atoms): 1,687 to 2,594 s each on 16 vCPUs (AMD EPYC, Intel Xeon).", "a search for a fragment's poses among spectators with the learned potential PET-MAD (146 atoms): 382 s on 16 vCPUs (AMD EPYC).", "rev-vdW-DF2 search for a saddle and its ends in our DFT code, with the learned potential PET-MAD choosing the steps (146 atoms): 3,823 s on 16 vCPUs (Intel Xeon).", "r²SCAN+rVV10 single point on a slab in our DFT code, with a search for lower electronic states, 2 runs (142 to 146 atoms): 296 to 916 s each on 16 vCPUs (AMD EPYC, Intel Xeon).", "optB88-vdW single point on a slab in our DFT code, with a search for lower electronic states, 2 runs (142 to 146 atoms): 107 to 165 s each on 16 vCPUs (AMD EPYC, Intel Xeon).", "RPBE single point on a slab in our DFT code, with a search for lower electronic states, 2 runs (142 to 146 atoms): 97 to 287 s each on 16 vCPUs (AMD EPYC, Intel Xeon).", "rev-vdW-DF2 force constants of an adsorbate by finite differences in our DFT code (146 atoms): 4,225 s on 16 vCPUs (Intel Xeon)."]}